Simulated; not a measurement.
{"formula": "Rb2SrPaS4", "space_group": "P2/m", "property": "orbital make-up of the electronic states", "method": {"name": "r²SCAN+rVV10, with Löwdin's projections of the states", "program": "our DFT code", "known_error": "In our tests on 61 crystals, our DFT code and VASP agreed within 0.05 eV on a centre and 1 point on a share nine times in ten, but another choice of orbitals often changes a share by 10 to 60% of itself, and typically moves a centre by 0.1 eV, or by 0.3 for an early metal's d and 0.7 for a metal's p."}, "notes": ["Our DFT code projects the states on free atoms' orbitals, made orthogonal by Löwdin's method, and our own script averages over energy, so counts and shares are approximate.", "A shell's centre is the mean energy of the middle 80% of its filled states, over all its element's atoms, and its marks are the means around their 10% and 90% points. Its count includes its share of the bonds, so a formally empty shell has one too.", "Energies are from the valence-band top, and states are counted down to −12 eV, or −17 for Rb 4p, Pa 6d and S 3p. A shell may have gaps between its marks, so its centre is a mean and needn't be a level. Weight in a distant band can pull a mark far out, and the centre too.", "In reality the 5f states of Pa are much changed by spin–orbit coupling and by correlation, which are left out, so their figures are only a rough guide.", "The shares of the highest filled and the lowest empty state are means over any states that are degenerate with them. Those within 0.3 eV can differ, since a flatter band nearby can outweigh that state.", "The rest of the states lies in shells that aren't named, such as most elements' outer s, or in no orbital, as between the atoms. Most metals' empty p shells aren't projected on, so their neighbours' counts and shares take in part of that weight.", "The empty d shell of Sr is projected on for the shares, and not for the counts.", "The d shells of Sr and Pa are wide enough to take in part of the neighbours' states, so their weight in the filled states can be too high.", "These states are calculated without spin–orbit coupling, which would split Rb 4p.", "The remaining notes are on the crystal's structure and ground state.", "Few compounds of Pa have been made, so a missing competing phase is likelier than usual.", "A partly filled 5f shell has several states in r²SCAN, and a calculation can end in one that is up to 0.1 eV per atom above the lowest, with another gap and another ranking of the magnetic orders.", "r²SCAN puts the filled 5f levels of protactinium too high and the empty ones too low, so the real gap may be much wider than r²SCAN's.", "With spin–orbit coupling a gap in r²SCAN+rVV10 is usually too narrow, so it needn't be nearer the real one than the gap without.", "r²SCAN+rVV10 can choose the wrong magnetic order, or give one to a crystal that really has none."], "caution": "The crystal's structure or ground state is in some doubt; see the notes after the results.", "values": {"filled_shells": {"Rb 4p": {"electrons_per_atom": 6.0, "centre_eV": -12.07, "lower_mark_eV": -12.8, "upper_mark_eV": -11.5}, "Pa 6d": {"electrons_per_atom": 2.3, "centre_eV": null, "lower_mark_eV": null, "upper_mark_eV": -3.2}, "Pa 5f": {"electrons_per_atom": 1.8, "centre_eV": -1.24, "lower_mark_eV": -3.2, "upper_mark_eV": 0.0}, "S 3p": {"electrons_per_atom": 4.9, "centre_eV": -3.19, "lower_mark_eV": -4.3, "upper_mark_eV": -2.4}}, "shares_within_0.3_eV_of_the_valence_band_top_percent": {"Pa 5f": 98, "S 3p": 1, "Sr 4d": 1, "the rest": 1}, "shares_within_0.3_eV_of_the_conduction_band_bottom_percent": {"Pa 5f": 70, "Pa 6d": 18, "S 3p": 4, "Sr 4d": 3, "the rest": 7}, "shares_of_the_highest_filled_state_percent": {"Pa 5f": 99}, "shares_of_the_lowest_empty_state_percent": {"Pa 6d": 61, "Sr 4d": 11, "S 3p": 6, "the rest": 22}, "other_spins_edge_below_the_valence_band_top_eV": 2.02, "other_spins_edge_above_the_conduction_band_bottom_eV": 0.22, "top_and_bottom_have_opposite_spins": false}, "structure": {"cell": {"a": 7.355, "b": 4.233, "c": 7.968, "beta": 107.75}, "sites": [["Rb", "1a", 0, 0, 0], ["Rb", "1e", 0.5, 0.5, 0], ["Sr", "1f", 0, 0.5, 0.5], ["Pa", "1g", 0.5, 0, 0.5], ["S", "2m", 0.2592, 0, 0.6995], ["S", "2n", 0.2864, 0.5, 0.3032]], "relaxed_in": "r²SCAN+rVV10", "starting_structure": "a calculated one from the Alexandria database"}, "ground_state": {"method": "r²SCAN+rVV10", "program": "our DFT code", "energy_above_hull_meV_per_atom": 0, "magnetic_order": "ferromagnetic", "kind_of_order_is_decided_in_this_method": false}, "notes_on_the_results": {"notes": ["Part of Pa 6d lies far down, among the s bands, which pull its lower mark down to −13.2 eV, and can pull its centre too, which comes out at −5.30 eV, so neither is given as a value.", "The highest energy at which Rb 4p holds most of the states is −11.21 eV, and the next band begins 6.30 eV above that.", "The remaining notes are on the crystal's structure and ground state.", "The ground state's moments on protactinium are the spins alone, without the orbital moments that spin–orbit coupling brings. The real moments on protactinium, and their order, may be quite different, or they may vanish.", "The magnetic order is undecided, since the lowest states are too close to rank with confidence.", "The magnetic order is in doubt, since the runs that ranked the orders may have filled the orbitals differently."]}, "run_times": {"this_property": ["Our DFT code, r²SCAN+rVV10 single point with density of states, 2 runs (8 atoms, 112 k-points, 832-point k-mesh for the density of states, spin-polarised): 84 s to 2.2 min each on 16 vCPUs (Intel Xeon).", "Of these, the runs added for the analysis of the shells (methods run: r²SCAN+rVV10) used 35 vCPU-minutes.", "Of these, the runs added for the analysis of the band edges (methods run: r²SCAN+rVV10) used 22 vCPU-minutes.", "A calculation may also rest on runs that weren't added for it."]}}